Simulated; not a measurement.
{"formula": "Ti3Pt4", "space_group": "R-3", "property": "plasma frequency and Fermi velocity", "method": {"name": "r²SCAN", "program": "The DFT code and BoltzTraP2 26.3.1", "known_error": "In our tests on 28 metals, its plasma frequencies missed the measured ones by 13% in the median and were mostly too high, most of all in the magnets Fe and FeSn, at 1.7 and 2.6 times the measured."}, "notes": ["BoltzTraP2 interpolated the bands from 1483 irreducible k-points. The sums over the Fermi surface are at 300 K, without spin–orbit coupling. The plasma frequency is Drude's, unscreened. All electrons are taken to have one mean free path λ, which isn't calculated. Correlations that make electrons heavier are left out."], "structure": {"cell": {"a": 11.871, "c": 5.403}, "sites": [["Ti", "18f", 0.0455, 0.2212, 0.2162], ["Pt", "3a", 0, 0, 0], ["Pt", "3b", 0, 0, 0.5], ["Pt", "18f", 0.0528, 0.2647, 0.7014]], "relaxed_in": "r²SCAN", "starting_structure": "a calculated one from the Alexandria database"}, "values": {"plasma_frequency_eV": 2.35, "rms_fermi_velocity_1e5_m_per_s": 2.29, "resistivity_times_mean_free_path_1e-16_ohm_m2": 21.6, "lowest_plasma_frequency_eV": 2.1, "highest_plasma_frequency_eV": 2.79, "resistivity_times_mean_free_path_along_best_axis_1e-16_ohm_m2": 16.0, "resistivity_times_mean_free_path_along_worst_axis_1e-16_ohm_m2": 26.1}, "ground_state": {"method": "r²SCAN", "program": "dft", "energy_above_hull_meV_per_atom": 56, "magnetic_order": "none"}, "notes_on_the_results": {"notes": ["The plasma frequency is 2.10 eV in the ab plane and 2.79 along c, with a root mean square of 2.35. On their own k-mesh, these sums have 0.64 states per eV and atom at the Fermi level.", "The resistivity times λ is 26.1 × 10⁻¹⁶ Ω m² in the ab plane and 16.0 along c, with a harmonic mean of 21.6."]}, "run_times": {"this_property": ["r²SCAN single point with band energies, 8 runs (14 atoms, 250 k-points): from 14 s (bands at 62 k-points) to 91 s (bands at 442 k-points) on 16 vCPUs, summing to 5.8 min.", "BoltzTraP2, band interpolation and Boltzmann transport, 4 runs (14 atoms, 10 bands): from 5 s (62 irreducible k-points) to 15 s (1,483 irreducible k-points) on 4 vCPUs (AMD EPYC), summing to 30 s.", "Together these used 95 vCPU-minutes."]}}